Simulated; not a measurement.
{"material": "Au₂Al with Fe on 3 of 16 Au sites", "family": "alloyed compounds of solder joints and wire bonds", "design": {"compound": "Au2Al", "pad_additive": "Fe", "pad_percent": 20, "solder_additive": "none", "solder_percent": 40}, "formula": "Au13Fe3Al8", "started_from": "a structure of the plain compound from a list of calculated crystals, which a learned potential may have relaxed", "space_group_of_that_start": "Pnma", "method": "r²SCAN, at 0 K, with the cell and atoms relaxed and without spin–orbit coupling", "check_against_measurements": {"summary": "For plain compounds the change of volume passed its check against diffraction, where differences between two missed by 1.6 percentage points (root mean square, 106 crystals), or 2.1 for those of Fe and Co (19). So did an additive's effect on it in alloys without Fe or Co, missing by 0.8 in 10 series. The heat was compared with calorimetry on 52 crystals, and on 11 additions, whose effects it missed by 3.7 kJ for each mole of atoms, against a bar of 2.5, and the energy above rivals is unchecked.", "properties": {"change of volume": {"bar": "missed, with an error in an additive's effect of 1.01 percentage points in alloys with Fe or Co, the only ones that missed, against a bar of 1 and 1.7 for predicting no change", "least_change_taken_as_resolved": "2.2 percentage points"}, "heat of reaction": {"bar": "missed, with an error in a change of 11 kJ for each mole of atoms, against a bar of 8 and 27 for predicting no change", "least_change_taken_as_resolved": "11.1 kJ/mol of atoms"}}}, "warnings": "The compound is in the lowest of the ordered structures that were tried, which isn't always the one that is known, and it may form only when hot or under pressure. Most measured compounds of Cu, Ni, Fe and Co give out more heat than is calculated, so a positive heat needn't mean that one doesn't form. The rivals are the elements and a list of binary compounds, calculated in the same way, with no solid solutions or ternary compounds. Phonons aren't tested.", "volume_change_on_forming_from_the_solid_elements_percent": -3.06, "heat_of_formation_kJ_per_mole_of_atoms": -24.31, "energy_above_its_rivals_kJ_per_mole_of_atoms": 4.63, "rivals_lowest_mixture_by_shares_of_the_atoms": {"Fe": 0.125, "Au2Al": 0.625, "AuAl": 0.25}, "largest_move_of_an_atom_on_relaxing_angstrom": 0.55, "largest_strain_of_the_cells_shape_percent": 1.8, "passes_the_test_of_stability": true, "test_of_stability": "On relaxing, no atom moves by over 0.6 Å and the cell's shape strains by at most 12%. The crystal also lies at most 5 kJ for each mole of atoms above its rivals, or, if the compound without additives already lies above its own rivals, at most 5 kJ more than that.", "volume_cubic_angstrom_per_atom": 15.776, "density_g_per_cm3": 12.911, "structure_before_relaxing": {"cell_angstrom": [[6.6971, -3.1716, 0.0], [6.6971, 3.1716, 0.0], [-6.6971, 0.0, 8.7468]], "symbols": ["Al", "Al", "Al", "Al", "Au", "Au", "Au", "Au", "Au", "Au", "Fe", "Au", "Al", "Al", "Al", "Al", "Au", "Au", "Au", "Au", "Au", "Fe", "Fe", "Au"], "fractional_positions": [[0.44902, 0.94902, 0.27924], [0.55098, 0.55098, 0.72076], [0.33022, 0.33022, 0.77924], [0.66978, 0.16978, 0.22076], [0.0114, 0.5114, 0.92369], [0.77407, 0.27407, 0.88374], [0.22593, 0.22593, 0.11626], [0.10966, 0.10966, 0.38374], [0.5877, 0.0877, 0.57631], [0.4123, 0.4123, 0.42369], [0.89034, 0.39034, 0.61626], [0.9886, 0.9886, 0.07631], [0.94902, 0.44902, 0.27924], [0.05098, 0.05098, 0.72076], [0.83022, 0.83022, 0.77924], [0.16978, 0.66978, 0.22076], [0.5114, 0.0114, 0.92369], [0.27407, 0.77407, 0.88374], [0.72593, 0.72593, 0.11626], [0.60966, 0.60966, 0.38374], [0.0877, 0.5877, 0.57631], [0.9123, 0.9123, 0.42369], [0.39034, 0.89034, 0.61626], [0.4886, 0.4886, 0.07631]]}, "structure_after_relaxing": {"cell_angstrom": [[6.7848, -3.1356, -0.0194], [6.7848, 3.1356, -0.0194], [-6.8107, 0.0, 8.9184]], "symbols": ["Al", "Al", "Al", "Al", "Au", "Au", "Au", "Au", "Au", "Au", "Fe", "Au", "Al", "Al", "Al", "Al", "Au", "Au", "Au", "Au", "Au", "Fe", "Fe", "Au"], "fractional_positions": [[0.46084, 0.9519, 0.27917], [0.57238, 0.57238, 0.76343], [0.2909, 0.2909, 0.7242], [0.69033, 0.16788, 0.23329], [0.01939, 0.52929, 0.90511], [0.73293, 0.2504, 0.88703], [0.21667, 0.21667, 0.07639], [0.13221, 0.13221, 0.42424], [0.61927, 0.11619, 0.57693], [0.40451, 0.40451, 0.39267], [0.85729, 0.32472, 0.59095], [1.01409, 1.01409, 0.11277], [0.9519, 0.46084, 0.27917], [0.07019, 0.07019, 0.7637], [0.79296, 0.79296, 0.72582], [0.16788, 0.69033, 0.23329], [0.52929, 0.01939, 0.90511], [0.2504, 0.73293, 0.88703], [0.72713, 0.72713, 0.10249], [0.6399, 0.6399, 0.43452], [0.11619, 0.61927, 0.57693], [0.91548, 0.91548, 0.41776], [0.32472, 0.85729, 0.59095], [0.50312, 0.50312, 0.11708]]}, "additives_sites": "One ordered arrangement, the lowest that the learned potential PET-MAD found on relaxing candidates. It also gave the starting volume.", "moments_from_a_parallel_start_bohr_magnetons": [-0.01, -0.05, -0.04, -0.02, -0.02, 0.0, -0.0, 0.01, -0.0, 0.02, 2.77, 0.0, -0.01, -0.04, -0.02, -0.02, -0.02, 0.0, -0.01, 0.01, -0.0, 2.72, 2.77, 0.0], "unused_percentage": "Where the design's additive is \"none\", nothing is added, and the percentage beside it has no effect.", "run_times": ["search of arrangements with the learned potential PET-MAD (24 atoms): 85 s on 16 vCPUs (AMD EPYC).", "r²SCAN relaxation of the cell, 2 runs (24 atoms): 2,127 to 2,260 s each on 16 vCPUs (AMD EPYC, Intel Xeon).", "r²SCAN relaxation of the cell, 2 runs (24 atoms): 2,409 to 3,160 s each on 60 vCPUs (Intel Xeon)."]}